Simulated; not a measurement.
{"material": "amorphous Ti₀.₉Al₀.₁O₁.₉₅ on Si", "family": "amorphous insulators on silicon, germanium and other cubic channels", "design": {"channel": "Si", "host": "Ti", "guest": "Al", "share": 0.1, "nitrogen": 0}, "what": "one cell of amorphous Ti₀.₉Al₀.₁O₁.₉₅", "formula": "Al4Ti32O70", "method": "Quenched from the melt with the learned potential PET-MAD, which also gave the vibrations, and relaxed with its cell in r²SCAN (our DFT code). The gap with vibrations is from one snapshot, so its difference from the gap at rest is noisy. A gap is at Γ. It passes over one filled level for every 20 anions, and up to as many empty ones that are spread over fewer than ten atoms. The number of empty levels that are passed over is 0 in r²SCAN, 0 in HSE06, and in dielectric-dependent PBE0 0 at rest and 4 in the snapshot. So those four gaps may not all end on the same level. With no empty level passed over in each, and the same filled ones, the gaps would be 3.37, 4.55, 5.06 and 4.52 eV. Our DFT code is version 0.2.0, and VASP is version 6.6.1, in our patched build r10. PET-MAD gives forces in two ways, as the gradient of its energy and by a quicker direct prediction, which needn't agree with it. This cell was quenched with the gradient, and the glasses in the method's own check against measurements with the direct forces. The optical permittivity is from r²SCAN in VASP.", "check_against_measurements": {"summary": "This method failed its check, against internal photoemission from one group on 12 channels and photoemission from seven groups on silicon. Between channels, a change in the insulator's conduction edge over the channel's valence edge was 0.68 eV off (root mean square), where 0.5 was allowed and predicting no change gives 0.70. A change of insulator was 0.69 eV off for electrons, against 0.64, and 0.87 for holes, against 0.92. Without silica, both were about twice as far off as predicting no change. Against internal photoemission, the conduction edges of insulators other than silica lay 0.5 eV too low on silicon, on average, and 0.5 eV too high on germanium. Barriers for holes were 0.7 eV too high on average, and Al₂O₃'s and HfO₂'s on silicon 0.9 to 2.3 eV too high. Nine of the alloy channels weren't compared, SiGe among them. The channel's gap, which the barrier for electrons subtracts, is unchecked, as are the density, the permittivity and the bonds.", "properties": {}}, "caveats": ["By our own rule, a cell is partly crystallised if its cations' strongest Bragg peak is over half a perfect crystal's. Glassy ones have 0.15 to 0.4 of it, and some lie between.", "The hybrid's gaps of these glasses can miss those of real films by about 2 eV either way. Silica's is 9.9 eV against a measured 8.9 (Afanas'ev and Stesmans, 2000)."], "quench_ps": 14.4, "partly_crystallised": false, "density_g_cm3": 3.387, "optical_permittivity_zz": 4.472, "gap_ev": {"r2scan": 3.368, "hse06": 4.549, "dielectric_dependent_pbe0": 5.063, "dielectric_dependent_pbe0_with_vibrations": 4.766}, "cations": {"Al": {"anions_around": 4.25, "median_bond_angstrom": 1.775}, "Ti": {"anions_around": 5.375, "median_bond_angstrom": 1.922}}, "largest_force_left_ev_angstrom": 0.028, "structure_from_learned_potential": {"lattice_angstrom": [[11.059, 0.0, 0.0], [0.0, 11.059, 0.0], [0.0, 0.0, 11.059]], "sites_fractional": [["Ti", 0.5039, 0.9416, 0.8829], ["Ti", 0.1317, 0.1721, 0.5762], ["Al", 0.7326, 0.0081, 0.0476], ["O", 0.514, 0.2938, 0.699], ["O", 0.5657, 0.5979, 0.3938], ["Ti", 0.4971, 0.6403, 0.7645], ["O", 0.305, 0.7527, 0.4915], ["Ti", 0.0515, 0.4855, 0.0425], ["O", 0.165, 0.0996, 0.9708], ["O", 0.875, 0.9911, 0.7562], ["O", 0.0635, 0.578, 0.8703], ["O", 0.8536, 0.4001, 0.8362], ["O", 0.5957, 0.7554, 0.587], ["Ti", 0.4302, 0.1254, 0.6271], ["O", 0.5232, 0.0422, 0.7465], ["O", 0.5594, 0.3545, 0.9621], ["O", 0.1396, 0.3433, 0.1232], ["O", 0.0501, 0.8415, 0.8575], ["O", 0.9475, 0.1533, 0.9664], ["Ti", 0.0207, 0.0237, 0.0416], ["O", 0.0918, 0.3652, 0.9065], ["Ti", 0.8259, 0.2623, 0.9477], ["O", 0.7296, 0.1923, 0.836], ["O", 0.3582, 0.9963, 0.5458], ["O", 0.4172, 0.6081, 0.6147], ["Ti", 0.7774, 0.2757, 0.2142], ["Ti", 0.7785, 0.0796, 0.4737], ["Ti", 0.2426, 0.6672, 0.6315], ["O", 0.7945, 0.6427, 0.4989], ["Al", 0.5444, 0.4268, 0.103], ["Ti", 0.8254, 0.8402, 0.2283], ["O", 0.1574, 0.9002, 0.0607], ["O", 0.4107, 0.529, 0.8431], ["O", 0.7188, 0.1696, 0.3496], ["O", 0.509, 0.0677, 0.2837], ["O", 0.3794, 0.2848, 0.3346], ["Ti", 0.3041, 0.0286, 0.0751], ["O", 0.3167, 0.9479, 0.2261], ["O", 0.8473, 0.6724, 0.7764], ["Ti", 0.7431, 0.8145, 0.5206], ["Ti", 0.9586, 0.6571, 0.556], ["O", 0.8333, 0.3767, 0.0773], ["O", 0.9515, 0.5144, 0.6476], ["O", 0.4726, 0.9922, 0.053], ["Ti", 0.482, 0.7031, 0.4838], ["Ti", 0.9548, 0.6932, 0.8917], ["O", 0.991, 0.8028, 0.2428], ["Ti", 0.4602, 0.3694, 0.8402], ["O", 0.8765, 0.9313, 0.0674], ["O", 0.9249, 0.2423, 0.2585], ["Ti", 0.321, 0.906, 0.4207], ["O", 0.7443, 0.179, 0.6064], ["O", 0.6721, 0.9149, 0.1633], ["O", 0.3292, 0.2836, 0.89], ["O", 0.1672, 0.5749, 0.0979], ["Ti", 0.2347, 0.3032, 0.2743], ["Ti", 0.6909, 0.4972, 0.4345], ["O", 0.2065, 0.4588, 0.3234], ["O", 0.9047, 0.6171, 0.029], ["O", 0.655, 0.5406, 0.0976], ["O", 0.4639, 0.7557, 0.1601], ["O", 0.8993, 0.8268, 0.5799], ["O", 0.7278, 0.4287, 0.5992], ["Ti", 0.1102, 0.5817, 0.2795], ["O", 0.5315, 0.1633, 0.5104], ["Ti", 0.7892, 0.5079, 0.7354], ["Ti", 0.3437, 0.6501, 0.1303], ["O", 0.0867, 0.7407, 0.6403], ["O", 0.053, 0.0442, 0.2028], ["O", 0.2989, 0.1855, 0.1283], ["O", 0.5175, 0.7885, 0.8451], ["O", 0.0483, 0.6244, 0.429], ["Ti", 0.0034, 0.904, 0.6964], ["O", 0.3028, 0.718, 0.9846], ["Ti", 0.5333, 0.2192, 0.3342], ["Al", 0.016, 0.1372, 0.3284], ["O", 0.3262, 0.9574, 0.8966], ["Ti", 0.7229, 0.0551, 0.7479], ["O", 0.5923, 0.312, 0.2049], ["Ti", 0.14, 0.8675, 0.2383], ["O", 0.1931, 0.5092, 0.6721], ["O", 0.941, 0.0912, 0.4607], ["O", 0.2272, 0.7191, 0.2532], ["Ti", 0.0699, 0.4344, 0.7432], ["O", 0.7464, 0.163, 0.0823], ["O", 0.1451, 0.2082, 0.3919], ["Ti", 0.5076, 0.9111, 0.2132], ["O", 0.9829, 0.5096, 0.2068], ["O", 0.2867, 0.7555, 0.7561], ["O", 0.101, 0.0205, 0.6485], ["O", 0.5957, 0.3617, 0.4427], ["O", 0.0572, 0.2867, 0.66], ["O", 0.4811, 0.8451, 0.3773], ["O", 0.7771, 0.6933, 0.2369], ["Al", 0.6294, 0.2943, 0.5861], ["O", 0.7719, 0.445, 0.3001], ["O", 0.1581, 0.9295, 0.3903], ["Ti", 0.2278, 0.8257, 0.8989], ["O", 0.674, 0.9735, 0.9046], ["O", 0.7083, 0.9631, 0.5912], ["O", 0.2802, 0.2027, 0.6255], ["Ti", 0.2017, 0.2597, 0.9877], ["O", 0.7766, 0.9041, 0.3801], ["O", 0.6344, 0.5557, 0.7771], ["Ti", 0.8005, 0.5449, 0.1533], ["O", 0.4071, 0.5016, 0.13]]}, "structure_after_r2scan": {"lattice_angstrom": [[11.274, 0.128, 0.186], [0.128, 10.961, 0.099], [0.186, 0.099, 10.956]], "sites_fractional": [["Ti", 0.5004, 0.9404, 0.8847], ["Ti", 0.1603, 0.1685, 0.5807], ["Al", 0.732, 0.0104, 0.0466], ["O", 0.518, 0.2908, 0.701], ["O", 0.5765, 0.6104, 0.395], ["Ti", 0.5074, 0.6452, 0.7541], ["O", 0.3057, 0.7611, 0.4928], ["Ti", 0.0545, 0.486, 0.0382], ["O", 0.1657, 0.1008, 0.9734], ["O", 0.8787, 0.9867, 0.7568], ["O", 0.0646, 0.5734, 0.8645], ["O", 0.8524, 0.4028, 0.8338], ["O", 0.5869, 0.7563, 0.5941], ["Ti", 0.4303, 0.1322, 0.6309], ["O", 0.5126, 0.0395, 0.746], ["O", 0.5702, 0.3612, 0.9606], ["O", 0.1406, 0.3416, 0.1239], ["O", 0.0521, 0.8404, 0.8533], ["O", 0.9496, 0.1556, 0.9646], ["Ti", 0.0208, 0.0259, 0.0426], ["O", 0.097, 0.3603, 0.9019], ["Ti", 0.8252, 0.2633, 0.9461], ["O", 0.7371, 0.1915, 0.8361], ["O", 0.332, 0.0298, 0.5333], ["O", 0.418, 0.609, 0.6103], ["Ti", 0.778, 0.2757, 0.2168], ["Ti", 0.7674, 0.0683, 0.4706], ["Ti", 0.2481, 0.6671, 0.6315], ["O", 0.7935, 0.6363, 0.519], ["Al", 0.5505, 0.4348, 0.1015], ["Ti", 0.8201, 0.8413, 0.2302], ["O", 0.1555, 0.8967, 0.0625], ["O", 0.4222, 0.5321, 0.8378], ["O", 0.7121, 0.1663, 0.3471], ["O", 0.5051, 0.0742, 0.2753], ["O", 0.3744, 0.2821, 0.3382], ["Ti", 0.2984, 0.0238, 0.0776], ["O", 0.3085, 0.9469, 0.2334], ["O", 0.8574, 0.6736, 0.765], ["Ti", 0.7414, 0.8065, 0.5311], ["Ti", 0.9623, 0.6587, 0.5575], ["O", 0.8324, 0.3779, 0.0769], ["O", 0.9608, 0.5071, 0.6423], ["O", 0.4646, 0.9888, 0.0542], ["Ti", 0.482, 0.7114, 0.4828], ["Ti", 0.9577, 0.6926, 0.8827], ["O", 0.9827, 0.8129, 0.2476], ["Ti", 0.4673, 0.3708, 0.8439], ["O", 0.8748, 0.938, 0.0706], ["O", 0.922, 0.2416, 0.2636], ["Ti", 0.3108, 0.9182, 0.42], ["O", 0.7404, 0.1702, 0.6054], ["O", 0.6683, 0.9153, 0.163], ["O", 0.3412, 0.2868, 0.9045], ["O", 0.1669, 0.5719, 0.0923], ["Ti", 0.2335, 0.2928, 0.2749], ["Ti", 0.6922, 0.497, 0.4368], ["O", 0.198, 0.4484, 0.326], ["O", 0.9055, 0.6218, 0.025], ["O", 0.6581, 0.5485, 0.0951], ["O", 0.4575, 0.7574, 0.1695], ["O", 0.902, 0.828, 0.5722], ["O", 0.734, 0.4174, 0.5954], ["Ti", 0.1071, 0.5726, 0.2746], ["O", 0.5342, 0.1619, 0.5091], ["Ti", 0.7967, 0.5067, 0.7228], ["Ti", 0.344, 0.6534, 0.1336], ["O", 0.0885, 0.7379, 0.6359], ["O", 0.0548, 0.0466, 0.2036], ["O", 0.2938, 0.1788, 0.1345], ["O", 0.5168, 0.7866, 0.8461], ["O", 0.0387, 0.6267, 0.4198], ["Ti", 0.0068, 0.9013, 0.6879], ["O", 0.3071, 0.7188, 0.9851], ["Ti", 0.5303, 0.2226, 0.3338], ["Al", 0.0124, 0.134, 0.334], ["O", 0.3251, 0.956, 0.8972], ["Ti", 0.7305, 0.0514, 0.7506], ["O", 0.5937, 0.3189, 0.2071], ["Ti", 0.132, 0.8648, 0.2444], ["O", 0.2, 0.5055, 0.666], ["O", 0.923, 0.0702, 0.4499], ["O", 0.2173, 0.7132, 0.2522], ["Ti", 0.0786, 0.4286, 0.7359], ["O", 0.7466, 0.1649, 0.0833], ["O", 0.1427, 0.1971, 0.3963], ["Ti", 0.5063, 0.9145, 0.2153], ["O", 0.9821, 0.5069, 0.2011], ["O", 0.2833, 0.7585, 0.7541], ["O", 0.1042, 0.0208, 0.6468], ["O", 0.5923, 0.3679, 0.4456], ["O", 0.0672, 0.2811, 0.6509], ["O", 0.4761, 0.86, 0.3836], ["O", 0.7819, 0.6917, 0.2389], ["Al", 0.6315, 0.2905, 0.5848], ["O", 0.7721, 0.4447, 0.2996], ["O", 0.1488, 0.9232, 0.3974], ["Ti", 0.2272, 0.8266, 0.9006], ["O", 0.6686, 0.9752, 0.9066], ["O", 0.7075, 0.9533, 0.6049], ["O", 0.2902, 0.2209, 0.6512], ["Ti", 0.2046, 0.2606, 0.9885], ["O", 0.7586, 0.8951, 0.3859], ["O", 0.645, 0.5642, 0.7653], ["Ti", 0.8012, 0.5453, 0.1478], ["O", 0.4112, 0.5041, 0.1322]]}, "run_times": ["r²SCAN and HSE06 on the channel's crystal in our DFT code (8 atoms): 26 s on 16 vCPUs (Intel Xeon).", "melt and quench of the insulator on the channel with PET-MAD, 10 runs (222 atoms): 589 to 4,146 s each on 16 vCPUs (AMD EPYC, Intel Xeon).", "r²SCAN relaxation of the stack in our DFT code, 10 runs (222 atoms): 184 to 561 s each on 16 vCPUs (AMD EPYC, Intel Xeon).", "melt, quench and vibrations of the glass with PET-MAD, on its energy's gradient, 6 runs (106 atoms): 1,972 to 2,192 s each on 4 vCPUs (Intel Xeon).", "r²SCAN relaxation of the glass in our DFT code, 6 runs (106 atoms): 150 to 600 s each on 16 vCPUs (AMD EPYC).", "levels of the glass in our DFT code, once with HSE06 and twice with dielectric-dependent PBE0, 6 runs (106 atoms): 259 to 404 s each on 16 vCPUs (AMD EPYC)."]}